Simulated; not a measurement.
{"formula": "La2Ti3O9", "space_group": "C2/m", "property": "point defect", "of": {"defect": "O vacancy", "site": ["O", "2c", 0, 0, 0.5]}, "method": {"name": "r²SCAN supercell at one k-point, searched from several starting structures in PBEsol, corrected for its size, and set against HSE06's band edges", "program": "VASP 6.6.1, with our DFT code for the band edges and the permittivity, and pydefect 0.10.1 for the correction", "known_error": "Seven anion vacancies' levels were 0.6 eV from measured ones on average; formation energies were 0.5 eV off for Schottky and Frenkel pairs, nearly all in halides, and a like calculation of neutral oxygen vacancies was 0.8 eV off."}, "notes": ["In such a compound of Ti, HSE06's gap may be too wide as well as too narrow, and the levels' depths err with it. The edges' error also passes into the formation energies of charged states, and of those with a shallow or localised carrier.", "The remaining notes are on the crystal's structure and ground state.", "The gap in r²SCAN is typically 20 to 30% too narrow, by our tests."], "caution": "Some of these results are doubtful; see the notes after them.", "values": {"host_band_gap_eV": 3.56, "stable_charges": [2, 1, 0], "further_charges_may_be_stable": true, "transition_levels": [{"charges": "+2/+1", "above_valence_band_eV": 3.55, "below_conduction_band_eV": 0.0, "kind": "shallow donor"}, {"charges": "+1/0", "above_valence_band_eV": 3.56, "below_conduction_band_eV": 0.0, "kind": "shallow donor"}], "formation_energy_with_fermi_level_at_valence_band_top_eV": {"+2": -6.55, "+1": -3.0, "0": 0.56}, "formation_energy_with_fermi_level_in_mid_gap_eV": -2.99, "growth_for_these_energies": {"favours_the_defect": "most", "chemical_potentials_from_elements_at_0_K_eV": {"O": -4.15}, "in_equilibrium_with": ["the phases into which the crystal would decompose, in its place", "solid La₂Ti₄O₁₁ (structure by analogy)", "solid LaTi₂O₅ (structure by analogy)"]}, "opposite_growth": {"chemical_potentials_from_elements_at_0_K_eV": {"O": -1.1}, "in_equilibrium_with": ["the phases into which the crystal would decompose, in its place", "O₂ gas at 1000 K and 1 bar"], "adds_to_formation_energy_eV": 3.05}}, "structure": {"cell": {"a": 16.408, "b": 5.463, "c": 9.528, "beta": 125}, "sites": [["La", "2a", 0, 0, 0], ["La", "2d", 0, 0.5, 0.5], ["La", "4i", 0.1683, 0, 0.5017], ["Ti", "4i", 0.0907, 0, 0.76], ["Ti", "4i", 0.2477, 0, 0.2323], ["Ti", "4i", 0.4182, 0, 0.7553], ["O", "2b", 0, 0.5, 0], ["O", "2c", 0, 0, 0.5], ["O", "4i", 0.1543, 0, 0.9972], ["O", "4i", 0.3293, 0, 0.5001], ["O", "8j", 0.0083, 0.242, 0.2669], ["O", "8j", 0.1591, 0.2511, 0.7263], ["O", "8j", 0.1665, 0.2397, 0.2588]], "relaxed_in": "r²SCAN", "starting_structure": "a calculated one from the Materials Project"}, "ground_state": {"method": "r²SCAN", "program": "our DFT code", "energy_above_hull_meV_per_atom": 31, "magnetic_order": "none"}, "notes_on_the_results": {"notes": ["The perfect crystal gains by a distortion that a defect or a carrier set off in another calculation, so it is probably unstable at 0 K, and these numbers are for the undistorted form.", "Charges from +2 to 0 were calculated, in a supercell of 84 atoms whose images lie 9.5 Å apart. There, at one mean-value k-point, away from Γ, VASP relaxed eight defect structures with PBEsol, and then, with r²SCAN, the best at each charge that the defect held. A relaxation stops, often at its first step in the second functional, once it is predicted to gain under 4 meV more in the first or 8 meV in the second, and that gain is counted. One that runs out of steps may have up to 50 meV left. The size correction (after Kumagai and Oba) uses a static permittivity taken as 156 to over 200 by axis. In our DFT code's perturbation theory with r²SCAN a polar vibration is imaginary, at 82i cm⁻¹, so the crystal has no static permittivity of its own, and that vibration is taken as real and very soft. Of three sites it is on the one that is lowest at a charge of +2, by 0.58 and 1.01 eV in PBEsol. Its other charges were started only there, and on another site its levels may differ. Of the seven sites that O has, only three were calculated.", "Aligned by the mean electrostatic potential, HSE06's valence-band top lies 0.65 eV below r²SCAN's, and its conduction-band bottom 0.44 eV above r²SCAN's, whose gap is 2.47 eV with the supercell's settings. Unless it is said below, a deep level stays put while those edges move, so its depth changes by that edge's shift.", "The level (+2/+1) is shallow: no deeper state of its electron was found by a search that began in PBEsol, and a hydrogen-like model with a calculated band mass of 0.75 free-electron masses binds it by under 0.01 eV. The level (+1/0) is shallow: no deeper state of its electron was found by a search that began in PBEsol, and a hydrogen-like model with a calculated band mass of 0.75 free-electron masses binds it by under 0.01 eV.", "At a charge of +2, its 2 nearest Ti (at first 2.03 Å away) move about 0.1 Å outwards.", "These energies put the crystal 31 meV per atom above its competing phases of other formulas, so it is taken as level with them, which narrows the chemical potentials' range or fixes them.", "No run was made at a negative charge, since the search stops where PBEsol shows no level of the defect's own for more electrons, so such a state isn't ruled out.", "O₂ is taken as no richer than at 1000 K and 1 bar, and all else is at 0 K. With the Fermi level less than 3.28 eV above the valence-band top its energy is below zero, so it would form until it had pushed the Fermi level back.", "Another form of this crystal is 1 meV per atom lower, so this one may be unstable to a distortion that this supercell can't hold."]}, "run_times": {"this_property": ["Our DFT code, r²SCAN single point (28 atoms, 36 k-points): 14 s on 4 vCPUs (Intel Xeon 6975P-C).", "Our DFT code, HSE06 single point with band energies (28 atoms, 36 k-points, bands at 3 k-points): 5.5 min on 16 vCPUs (AMD EPYC).", "Our DFT code, r²SCAN single point with band energies (28 atoms, 72 k-points, bands at 4 k-points): 16 s on 16 vCPUs (Intel Xeon).", "Our DFT code, r²SCAN DFPT Γ-point phonons, permittivity and Born charges with their ground state (28 atoms, 45 k-points, further k-points of its own for the field's response): 7 s on one H100 GPU.", "pydefect, finite-size charge corrections, 7 runs: 2 to 4 s each on 4 vCPUs (AMD EPYC), summing to 19 s.", "Its runs, timed or not, include those on the perfect crystal, and any on an element, but not those behind its hull of competing phases."]}}